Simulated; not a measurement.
{"formula": "Sr3Fe2TeO9", "space_group": "P-3c1", "property": "magnetic ordering temperature, exchange couplings and magnons", "method": {"name": "r²SCAN linear response, with a classical Monte Carlo", "program": "The DFT code and UppASD 6.0.2", "known_error": "On insulators it came within a fifth of the measured ordering temperature for 10 of 16 in our first test, but within a quarter for only 3 of 11 in a second, where it gave 0.5 to 5 times the measured one."}, "notes": ["The spins are turned slightly, with all the electrons free to relax, and the energy is mapped on E = −Σ J e·e over pairs of unit vectors, so a positive J favours parallel spins.", "The magnons are from linear spin-wave theory without anisotropy.", "The response is on a k-mesh of 81 points, with 312 empty bands and a smearing of 0.05 eV.", "The response leaves out the U with which the crystal was relaxed.", "The Curie–Weiss temperature is much rougher than an ordering temperature, and can have the wrong sign where couplings compete.", "A coupling's neighbours are the number of such pairs that an atom of its first site has, on average.", "With the same couplings, quantum spins S would have mean-field and Curie–Weiss temperatures (S + 1)/S times as large as these classical ones.", "For Cr, Mn, Fe and Ni, r²SCAN's couplings are about 1.1 to 1.7 times too strong (judging by Alaei et al., arXiv:2504.15764). Classical spins order too low, which partly hides that in the temperature.", "The values leave out spin–orbit coupling.", "The remaining notes are on the crystal's structure and ground state.", "In our tests on oxides, the gap in r²SCAN with a U missed measured ones by 0.5 eV on average, and was about as often too wide as too narrow.", "r²SCAN+U can choose the wrong magnetic order, or give one to a crystal that really has none."], "values": {"neel_temperature_K": 514, "mean_field_temperature_K": 946, "curie_weiss_temperature_K": -1010, "model_keeps_the_order": true, "magnon_bandwidth_meV": 103, "fastest_magnon_speed_km_per_s": 35, "slowest_magnon_speed_km_per_s": 26, "mean_spins_with_what_they_induce_μB": {"Fe": 4.7}, "chief_couplings": [{"pair": "Fe–Fe", "distance_Å": 3.82, "neighbours": 3, "spins": "opposed", "J_meV": -80.4}, {"pair": "Fe–Fe", "distance_Å": 5.6, "neighbours": 6, "spins": "parallel", "J_meV": -1.8}, {"pair": "Fe–Fe", "distance_Å": 5.79, "neighbours": 3, "spins": "opposed", "J_meV": -4.0}]}, "structure": {"cell": {"a": 5.596, "c": 13.686}, "sites": [["Sr", "2a", 0, 0, 0.25], ["Sr", "4d", "1/3", "2/3", 0.0886], ["Fe", "4d", "1/3", "2/3", 0.3246], ["Te", "2b", 0, 0, 0], ["O", "6f", 0.4642, 0, 0.25], ["O", "12g", 0.1238, 0.3227, 0.9197]], "relaxed_in": "r²SCAN+U (U = 2.5 eV on Fe)", "starting_structure": "a calculated one from the Open Quantum Materials Database"}, "ground_state": {"method": "r²SCAN+U", "program": "dft", "energy_above_hull_meV_per_atom": 0, "magnetic_order": "antiferromagnetic"}, "notes_on_the_results": {"notes": ["In this calculation it is an insulator.", "All of one atom's couplings add up to: Fe +245 meV. In such a sum each counts as positive where it favours this order. The model fades them out between 7 and 14 Å, and each sum is of the faded ones, though the chief couplings are given whole. In the model, parallel spins lie 253 meV per spin above this order, with the structure held.", "In the model this order is stable against every small turn, so no spiral, canting or other order lies lower."]}, "run_times": {"this_property": ["r²SCAN single point (30 atoms, 50 k-points, spin-polarised, light settings): 10 s on 16 vCPUs (AMD EPYC).", "r²SCAN single point with exchange couplings (30 atoms, 81 k-points, spin-polarised): 5.3 min on 16 vCPUs (AMD EPYC).", "UppASD, classical Heisenberg Monte Carlo temperature scan with the model's ground state and spin waves (4 spins and 236 couplings per cell, supercells of some thousands of spins): 47 s on 16 vCPUs (AMD EPYC).", "Together these used 1.7 vCPU-hours."]}}